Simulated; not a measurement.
{"formula": "TlTmSe2", "space_group": "R-3m", "property": "lattice thermal conductivity", "of": {"temperature_K": 300}, "method": {"name": "the phonons' Boltzmann equation with three-phonon, four-phonon and isotope scattering, and wave-like tunnelling between branches, on forces from r²SCAN+rVV10", "program": "Our DFT code, phono3py 4.13 and FourPhonon 1.3, with our own scripts for the force constants", "known_error": "In our test of r²SCAN near 300 K on 44 crystals that are bonded in three dimensions, it lay typically 13% above single crystals' measured values and 50% above polycrystals', and one in ten was off by a factor of 2."}, "notes": ["The crystal is taken as perfectly ordered, and any mixing of its elements on one kind of site, as in a solid solution, would usually lower the conductivity, and greatly if their masses differ widely.", "The conductivity is a mean over directions, for the perfect lattice as it is at 0 K, whether or not that survives to this temperature.", "The force constants were fitted to the forces in 108 randomly displaced supercells, with Born charges found by perturbation theory in our DFT code with r²SCAN.", "The strongest bonds set the cubic forces' share, which says little of a loosely held atom.", "The carriers' medians are weighted by the heat that each mode carries, and that of the free path needn't be the product of the other two. These medians follow whichever modes still carry the heat, so more scattering can raise them.", "Branches are counted from the lowest at each wavevector.", "The phonons' mesh has 3,969 wavevectors, and a listed mode's share of the heat is that of all its equivalent wavevectors together. The modes nearest Γ also stand for the longer waves that the mesh misses, so their shares, and those of the lowest frequencies, depend on the mesh. The four-phonon rates are sampled at random, so the lifetime and share of a mode that is scattered mostly that way can be far off.", "Tunnelling between branches is in the conductivity, and is left out of the shares of the heat and of the medians.", "The 4f levels of Tm, which scatter phonons and hold heat in a real crystal, are left out.", "Wavevectors q are in the reciprocal axes of the conventional cell.", "The vibrations are calculated without spin–orbit coupling, which can shift them with such heavy atoms.", "Our tests of these vibrations against measurement had no crystal with a partly filled 4f shell in the core.", "The remaining notes are on the crystal's structure and ground state.", "Tm is calculated as trivalent, with its 4f electrons held in the core, so their moment and levels are left out. Its PAW file is pslibrary's, regenerated with an added f projector that was set by agreement with VASP.", "Tm's empty 4f level may really lie below the conduction band, and narrow the gap.", "The gap in r²SCAN+rVV10 is typically 20 to 30% too narrow, by our tests.", "With spin–orbit coupling a gap in r²SCAN+rVV10 is usually too narrow, so it needn't be nearer the real one than the gap without.", "The ground state's values with spin–orbit coupling are our DFT code's without it, plus the changes that VASP finds in r²SCAN, since our DFT code can't add it with our PAW files that hold 4f electrons in the core."], "caution": "Some of these results are doubtful; see the notes after them.", "structure": {"cell": {"a": 4.073, "c": 23.109}, "sites": [["Tl", "3a", 0, 0, 0], ["Tm", "3b", 0, 0, 0.5], ["Se", "6c", 0, 0, 0.2342]], "relaxed_in": "r²SCAN+rVV10", "starting_structure": "a calculated one from the Materials Project"}, "values": {"conductivity_W_per_m_K": 1.6, "conductivity_by_axis_W_per_m_K": {"a": 1.8, "b": 1.8, "c": 1.3}, "isotopically_pure_conductivity_W_per_m_K": 1.6, "conductivity_in_100_nm_grains_W_per_m_K": 1.2, "conductivity_by_axis_within_one_100_nm_grain_W_per_m_K": {"a": 1.4, "b": 1.4, "c": 0.87}, "frequency_below_which_heat_is_carried_in_100_nm_grains_cm-1": {"50%": 55, "90%": 149}, "percent_of_heat_by_the_lowest_three_branches_in_100_nm_grains": 43, "lattice_thermal_diffusivity_mm2_per_s": 1.1, "isochoric_heat_capacity_MJ_per_m3_K": 1.46, "heat_carriers": {"median_free_path_nm": 10, "median_speed_km_per_s": 1.5, "median_lifetime_ps": 7.3, "percent_of_heat_capacity_that_carries_half_the_heat": 2.4}, "frequency_below_which_heat_is_carried_cm-1": {"50%": 40, "90%": 145}, "percent_of_heat_by_frequency_cm-1": {"0 to 20": 28, "20 to 40": 22, "40 to 60": 14, "60 to 80": 10, "80 to 100": 9, "100 to 120": 1, "120 to 140": 4, "140 to 160": 9, "over 160": 3}, "percent_of_heat_by_branch": {"1": 20, "2": 16, "3": 18, "4": 8, "5": 13, "6": 9, "7 to 12": 15}, "modes_that_carry_the_most_heat": [{"branch": 3, "at": "q = (1/21, 0, 0)", "equivalent_wavevectors": 6, "frequency_cm-1": 15, "speed_km_per_s": 3.3, "lifetime_ps": 61, "percent_of_heat": 4.3}, {"branch": 1, "at": "q = (0, 1/21, 1/3)", "equivalent_wavevectors": 6, "frequency_cm-1": 12, "speed_km_per_s": 1.8, "lifetime_ps": 150, "percent_of_heat": 3.0}, {"branch": 3, "at": "q = (0, 0, 1/3)", "equivalent_wavevectors": 2, "frequency_cm-1": 16, "speed_km_per_s": 3.2, "lifetime_ps": 110, "percent_of_heat": 2.8}, {"branch": 2, "at": "q = (1/21, 0, 1/3)", "equivalent_wavevectors": 6, "frequency_cm-1": 12, "speed_km_per_s": 1.9, "lifetime_ps": 94, "percent_of_heat": 2.1}, {"branch": 2, "at": "q = (1/21, 1/21, 1/3)", "equivalent_wavevectors": 12, "frequency_cm-1": 17, "speed_km_per_s": 2.1, "lifetime_ps": 45, "percent_of_heat": 1.8}, {"branch": 2, "at": "q = (1/21, 0, 0)", "equivalent_wavevectors": 6, "frequency_cm-1": 9, "speed_km_per_s": 2.1, "lifetime_ps": 61, "percent_of_heat": 1.7}, {"branch": 3, "at": "q = (0, 1/21, 1/3)", "equivalent_wavevectors": 6, "frequency_cm-1": 20, "speed_km_per_s": 3.0, "lifetime_ps": 31, "percent_of_heat": 1.6}, {"branch": 1, "at": "q = (1/21, 1/21, 1/3)", "equivalent_wavevectors": 12, "frequency_cm-1": 16, "speed_km_per_s": 1.9, "lifetime_ps": 49, "percent_of_heat": 1.6}], "heat_capacity_weighted_anharmonic_linewidth_percent_of_frequency": 2.6, "cubic_forces_at_classical_thermal_displacements_percent_of_harmonic": 21, "four_phonon_percent_of_heat_carrying_phonons_scattering": 21, "tunnelling_percent_of_conductivity": 4}, "ground_state": {"method": "r²SCAN+rVV10", "program": "our DFT code", "energy_above_hull_meV_per_atom": 0, "magnetic_order_without_4f_moments": "none"}, "notes_on_the_results": {"notes": ["The conductivity would be 34% higher without four-phonon scattering, and unchanged in the relaxation-time approximation.", "Our own correction for the longest sound waves, which phono3py's mesh samples poorly, gives 8% of the conductivity.", "The grains' walls are taken to scatter every phonon. The conductivity in grains includes 0.07 W/(m K) of tunnelling, which was calculated again with the walls' scattering added to the modes' widths. The values by axis within one grain include tunnelling.", "Tunnelling isn't calculated again for the mean values without four-phonon scattering and with one isotope of each element, but is held at 0.07 W/(m K).", "By the fitted force constants, the lowest optical mode at Γ is 43 cm⁻¹, moving the atoms mostly perpendicular to c, with 61% of its kinetic energy on Tl, 25% on Tm and 14% on Se; and the lowest mode of the waves that double the cell, at q = (0, 0, 3/2), is 33 cm⁻¹, moving the atoms mostly perpendicular to c, with 99% of its kinetic energy on Tl. Under 40 cm⁻¹ the fit can be off by tens of cm⁻¹, and can hide a weak instability. A mode can be low because its atoms are heavy, so these shares needn't show which atom is held most loosely.", "A separate calculation of its harmonic spectrum, by frozen waves, found no imaginary mode at its own wavevectors.", "The remaining notes are on the crystal's structure and ground state.", "The ground state's band edges weren't searched for again with spin–orbit coupling, so its gap with that may be too wide."]}, "run_times": {"this_property": ["Drawing of randomly displaced supercells: 1 s on 4 vCPUs (AMD EPYC).", "Our DFT code, r²SCAN+rVV10 single point, 46 runs: from 10 s (32 atoms, 2×2×2 k-mesh) to 38 s (32 atoms, 24 k-points) on 16 vCPUs (AMD EPYC), summing to 12 min.", "Our DFT code, r²SCAN+rVV10 single point, 66 runs: from 11 s (16 atoms, 2×2×2 k-mesh) to 59 s (28 atoms, 8 k-points) on 4 vCPUs (AMD EPYC), summing to 28 min.", "Our DFT code, r²SCAN DFPT permittivity and Born charges with their ground state (4 atoms, 196 k-points, 256-point k-mesh for the field's response in a reduced basis, 2,376-point k-mesh for the sum of the electric susceptibility): 4.4 min on 4 vCPUs (AMD EPYC).", "phono3py and FourPhonon, phonon Boltzmann transport with three-phonon scattering and randomly sampled four-phonon processes, after a fit of force constants to given forces (4 atoms, 3,969 three-phonon q-points): 3.2 min on 16 vCPUs (AMD EPYC).", "Together these used 6.2 vCPU-hours."]}}